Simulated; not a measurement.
{"formula": "K2ZnGeTe4", "space_group": "I-42m", "property": "band gap", "method": {"name": "HSE06, without phonons or spin–orbit coupling, but for the values that name the coupling", "program": "dft", "known_error": "In our tests on 150 semiconductors to which it gave 1 to 4 eV, HSE06 missed the measured gap by 0.3 eV on average, and was up to about 1 eV too narrow in ionic ones."}, "notes": ["HSE06's band edges were sought on its k-mesh, at points where the ground state's bands lie at or near their edges, and where its own levels pointed to a narrower gap. So a place that symmetry doesn't fix is usually taken from those bands, and is only rough.", "The change that spin–orbit coupling makes to the gap is from HSE06 made self-consistent with it.", "In our tests on 16 gaps under 4 eV, HSE06 with the coupling was 0.2 eV narrower than measured on average, and it can be 1 eV narrower in an ionic crystal.", "Coordinates of k are in the reciprocal axes of the conventional cell."], "values": {"band_gap_eV": 1.01, "gap_type": "indirect", "valence_top_at": "near k = (0.25, 0.25, 0)", "conduction_bottom_at": "zone-boundary point k = (1, 0, 0)", "least_direct_gap_eV": 1.29, "least_direct_gap_at": "zone-boundary point k = (1, 0, 0)", "band_gap_with_spin_orbit_eV": 0.87, "least_direct_gap_with_spin_orbit_eV": 1.29}, "structure": {"cell": {"a": 8.5, "c": 6.942}, "sites": [["K", "4c", 0, 0.5, 0], ["Zn", "2a", 0, 0, 0], ["Ge", "2b", 0, 0, 0.5], ["Te", "8i", 0.1665, 0.1665, 0.2586]], "relaxed_in": "r²SCAN+rVV10", "starting_structure": "a calculated one, made by putting other elements into a structure from the Materials Project or the Crystallography Open Database and relaxing it with the learned potential PET-OMat"}, "ground_state": {"method": "r²SCAN+rVV10", "program": "dft", "energy_above_hull_meV_per_atom": 0, "band_gap_eV": 0.58, "band_gap_with_spin_orbit_eV": 0.46, "magnetic_order": "none"}, "run_times": {"this_property": ["HSE06 single point (8 atoms, 4×4×4 k-mesh): 48 s on 16 vCPUs (Intel Xeon).", "HSE06 single point with band energies, 2 runs (8 atoms): 12 s (3×3×3 k-mesh, bands at 2 k-points) and 20 s (4×4×4 k-mesh, bands at 1 k-point) on 16 vCPUs (Intel Xeon).", "HSE06+SOC single point with band energies (8 atoms, 3×3×3 k-mesh, bands at 2 k-points): 89 s on 16 vCPUs (Intel Xeon).", "Together these used 45 vCPU-minutes."]}}